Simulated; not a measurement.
{"formula": "Sr4Zn3Al", "space_group": "Pmm2", "property": "phonon-limited electrical resistivity", "method": {"name": "An attempt at harmonic phonons and their coupling to the electrons by linear response in r²SCAN, without spin–orbit coupling, and then at the Boltzmann equation, whose result our own script scales to the converged plasma energy", "program": "dft", "known_error": "In our tests it gave 0.35 to 1.6 times the measured resistivities of 37 compounds, and typically 0.85 times."}, "caution": "Some of these results are doubtful; see the notes after them.", "values": {"resistivity_300K_microohm_cm": null}, "structure": {"cell": {"a": 4.597, "b": 4.982, "c": 11.131}, "sites": [["Sr", "1a", 0, 0, 0], ["Sr", "1b", 0, 0.5, 0.4968], ["Sr", "1c", 0.5, 0, 0.2919], ["Sr", "1d", 0.5, 0.5, 0.7867], ["Zn", "1a", 0, 0, 0.6906], ["Zn", "1b", 0, 0.5, 0.1927], ["Zn", "1c", 0.5, 0, 0.5946], ["Al", "1d", 0.5, 0.5, 0.0966]], "relaxed_in": "r²SCAN", "starting_structure": "a calculated one from the Alexandria database"}, "ground_state": {"method": "r²SCAN", "program": "dft", "energy_above_hull_meV_per_atom": 19, "magnetic_order": "ferromagnetic", "kind_of_order_is_decided_in_this_method": false}, "notes_on_the_results": {"notes": ["No value is given. The ground state has moments, which a run in PBEsol didn't keep, and this calculation is of the crystal without them.", "The run's numbers follow all the same. They may be far off.", "The DFT code relaxed the crystal again in r²SCAN, where its volume is the same and its cell's proportions change by 2%. Linear response gave its harmonic phonons and their coupling to the electrons, on a mesh that stands for a supercell 11 Å wide. The electrons' smearing of 0.4 eV, with which the phonons were calculated, can hide a weak charge-density wave. For the sums over the Fermi surface, the phonons and their coupling were interpolated onto a much denser mesh.", "By the Boltzmann equation, phonons give a perfect crystal 42.7 μΩ cm at 300 K, as the inverse of its mean conductivity. It is 24.9 along a, 41.6 along b and 167 along c.", "Carriers, in r²SCAN: a plasma energy of 3.50 eV, 0.82 states per eV per atom at the Fermi level, and a root mean square speed of 0.43 × 10⁶ m/s. The plasma energy is a root mean square over directions. It is 4.55 along a, 3.59 along b and 1.78 along c.", "Scattering: λ = 0.43, and λ_tr = 0.44 with each collision counted by how much it turns the current. Half of λ_tr comes from phonons under 9.7 meV. The lifetime, by Drude's formula, is 9.35 fs.", "In μΩ cm, the resistivity is 1207 λ_tr over the square of the plasma energy in eV, times 0.98 for how fully 300 K excites the phonons, and times 1.00 for the rest: the current favours the states that scatter least, and the bands change within kT of the Fermi level. With only the temperature and the phonons' excitation changed, as in Ziman's formula, it rises by 0.346% per K at 300 K, and falls to 8.80 μΩ cm at 77 K, where that formula errs high. Half of the resistivity at 77 K comes from phonons under 8.9 meV.", "The mean free path, weighted by the current, is 4.73 nm. A square wire 8 nm wide along a, the best of three directions at right angles, would have 32.0 μΩ cm, if its walls scatter every electron diffusely. Wires in other directions may differ: in our two tests on cubic metals, they gave up to 7% more in NiAl, and about twice as much in ReO₃.", "By Drude's formula, the resistivity is scaled from the plasma energy on the Fermi surface's mesh to the converged one. The mean free path isn't scaled, and its change with the mesh isn't given. With an eighth of the points on the mesh for the Fermi surface, the resistivity comes out within 1%, and the wire's differs by under 1%. The full mesh's density of states is within 3% of the converged one. The phonons' own mesh wasn't refined. The phonons were calculated directly at none of the wavevectors that would double the primitive cell, so an instability there could be missed.", "The remaining notes are on the crystal's structure and ground state.", "DFT often gives a metal weak moments that the real one lacks, so this one's may not be real."]}, "run_times": {"this_property": ["r²SCAN single point, 2 runs (8 atoms): 15 s (40 k-points) and 34 s (336 k-points) on 4 vCPUs (Intel Xeon).", "r²SCAN relaxation (8 atoms, 168 k-points, 5 steps): 18 s on 16 vCPUs (Intel Xeon).", "r²SCAN DFPT electron–phonon coupling with its ground state, Boltzmann resistivity and Eliashberg equations (8 atoms, 243 k-points, 9-point q-mesh, 4,608-point fine k- and q-mesh): 29 min on 60 vCPUs (Intel Xeon).", "Together these used 29 vCPU-hours."]}}